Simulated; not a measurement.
{"material": "amorphous SiO₂/largely crystalline HfO₂ with an oxide layer of 75% In and 25% Ta", "family": "dipole layers between amorphous silica and largely crystalline hafnia", "design": {"dopant": "Ta", "codopant": "In", "share": 75}, "added_cations_1e14_per_cm2": {"In": 5.44, "Ta": 1.81}, "method": "Learned potentials made this structure. NEP89 quenched the two films, and PET-MAD relaxed them, and then, with every mass set to 25 u, melted the middle of the stack at 5000 K, held it at 3200 K for 4.5 ps, cooled it to 1400 K in 9 ps and then to 100 K, and relaxed it. r²SCAN at 500 eV (PAW, Γ point, dipole correction) then relaxed it for up to 12 steps, towards 0.12 eV/Å. Atoms tagged 0 stayed where the potentials put them, and those tagged 2 moved as one body. The undoped stacks' and crystalline oxides' values were calculated beforehand in the DFT code, with the same PAW files. A threshold shift is the vacuum step of a blank, which is the same stack with a layer of HfO₂, less this stack's.", "check_against_measurements": "This method missed its check: for six elements, differences between mean shifts were 0.32 V off, where 0.25 was allowed and predicting no change gives 0.44. That supports a large change's direction, and not its size. The other quantities are unchecked. No measured shift was compared for In.", "limits": "There is no silicon channel, gate metal or fixed charge, and the layer was put at the interface by hand. The potentials have no explicit long-range electrostatics. PET-MAD's energies favour large dipoles more than r²SCAN's do, so it probably exaggerates differences between layers. The slab's free faces can set its gap. The melt's height is fixed by an assumed volume for each oxide, which the added thickness mostly repeats.", "note": "This is one small glass. Its step scatters from glass to glass by 0.6 to 1.2 V, depending on the layer, so only the mean of many is a prediction. A state's shares are as the DFT code divides it among the atoms, and another division would give other shares.", "zero_of_the_shifts": "The blank only adds HfO₂ to HfO₂, which should shift nothing, yet its vacuum step lies 0.26 ± 0.05 V from that of the stack with no layer, for an unknown cause. So the zero of these shifts is unsure by about that much, and those from the blank were mostly more negative than the measured ones. This layer's mean shift is negative from the blank and positive from the stack with no layer, so the calculation doesn't show which way it moves a threshold.", "threshold_shift_of_all_cells_V": {"mean": -0.159, "standard_error": 0.066, "cells": 127, "mean_from_the_stack_with_no_layer": 0.106}, "r2SCAN": {"vacuum_step_hafnia_less_silica_eV": -1.598, "slab_gap_eV": 3.025, "highest_filled_state_shares": {"O": 0.95, "Si": 0.0, "Hf": 0.02, "In": 0.02, "Ta": 0.01}, "lowest_empty_state_shares": {"O": 0.51, "Si": 0.02, "Hf": 0.04, "In": 0.35, "Ta": 0.08}, "threshold_shift_V": -0.047, "largest_force_left_eV_per_angstrom": 0.563, "dopants": {"In": {"effective_coordination_number": 4.65, "oxygen_bond_angstrom": 2.136, "share_of_its_oxygens_on_Si": 0.3, "share_of_its_oxygens_on_Hf": 0.52}, "Ta": {"effective_coordination_number": 4.41, "oxygen_bond_angstrom": 1.902, "share_of_its_oxygens_on_Si": 0.4, "share_of_its_oxygens_on_Hf": 0.4}}, "Si_O_Si_bridges": 43, "oxygens_on_one_Si": 10, "O_O_bonds": 0}, "structure_from_the_learned_potentials": {"cell_angstrom": [10.5, 10.5, 29.0], "elements": "O O O O O O Si Si Si O O O Si O Si Si Si Si O O O O O Si O O O Si O O Si O O O Si O O O Si O O Si O O O O O Si Si O Si O O O O O Si O O Si O Si O Si Si Si O O Si O O O O Hf Hf O Hf Hf O O Hf O O O Hf O O O O O O O Hf O Hf O O O O O Hf Hf O O O Hf Hf Hf O Hf O Hf O O O Hf O Hf O O O O O Hf O O O O O Hf O O Hf O Hf O O O Hf O O Hf Hf O O O In In O O In O O O O In In O Ta O In O O Ta O O", "tags": "1100110000001101000110000111010110110110110000010000101110000101010101111222211212222121212221212122212221121111211212122121111222121111111122121111111111111111111111", "positions_angstrom": [[0.536, 5.37, 11.846], [3.008, 5.637, 10.663], [2.245, 6.961, 5.923], [9.739, 0.756, 5.136], [1.814, 2.044, 11.337], [7.852, 10.158, 9.399], [4.377, 3.445, 6.704], [8.325, 4.834, 6.485], [2.793, 5.748, 6.852], [3.972, 4.904, 6.072], [1.731, 2.239, 8.775], [9.006, 8.667, 5.464], [2.68, 1.141, 12.384], [7.278, 4.488, 18.245], [6.05, 4.673, 8.713], [9.293, 10.264, 10.215], [5.438, 9.182, 6.541], [8.047, 7.608, 6.261], [8.058, 1.578, 6.907], [5.243, 9.197, 12.694], [4.017, 8.029, 10.432], [2.16, 9.079, 7.674], [0.265, 2.458, 6.713], [9.608, 6.411, 8.496], [4.755, 3.789, 8.265], [6.817, 3.894, 9.936], [2.278, 6.957, 12.953], [9.105, 8.951, 13.157], [3.973, 8.956, 5.866], [8.543, 4.238, 11.86], [6.451, 1.424, 6.785], [7.347, 1.777, 11.514], [4.558, 3.359, 14.998], [10.213, 9.863, 7.344], [9.815, 4.802, 10.978], [10.497, 3.65, 10.081], [1.187, 9.284, 5.266], [5.471, 6.022, 9.433], [5.215, 2.733, 13.678], [9.506, 5.06, 7.598], [9.306, 6.007, 10.015], [2.138, 5.636, 12.042], [5.422, 9.258, 8.184], [1.712, 4.614, 7.323], [3.032, 2.526, 6.591], [6.487, 8.022, 6.134], [5.645, 2.652, 6.073], [3.951, 6.573, 9.684], [9.346, 2.083, 6.047], [3.34, 6.514, 8.164], [2.411, 8.58, 6.138], [6.914, 4.845, 7.332], [1.727, 0.969, 13.683], [8.411, 7.38, 7.87], [0.061, 9.327, 9.752], [10.008, 1.212, 10.154], [0.776, 2.237, 10.106], [0.404, 7.352, 8.267], [8.251, 6.157, 5.548], [1.647, 2.975, 7.346], [6.047, 0.08, 5.981], [4.364, 9.336, 11.35], [5.942, 1.275, 8.318], [7.151, 3.372, 11.46], [10.173, 9.781, 5.723], [6.229, 10.369, 9.112], [8.738, 3.546, 5.563], [5.416, 10.329, 10.502], [0.667, 8.96, 8.288], [5.988, 3.736, 12.609], [3.026, 10.231, 11.633], [4.144, 1.793, 12.835], [0.408, 9.437, 18.339], [2.072, 4.458, 22.331], [9.069, 4.452, 22.337], [0.32, 0.316, 22.04], [0.325, 7.041, 23.432], [7.35, 8.148, 19.807], [5.539, 4.206, 20.208], [7.323, 5.567, 22.052], [2.022, 0.283, 18.462], [7.323, 0.318, 22.046], [5.574, 5.897, 23.864], [0.304, 3.038, 21.848], [3.821, 1.788, 23.432], [9.063, 4.132, 20.277], [2.07, 0.648, 23.849], [7.349, 1.548, 17.602], [5.569, 3.086, 23.817], [9.731, 1.936, 14.708], [2.08, 8.341, 23.796], [3.839, 8.29, 21.844], [0.316, 1.789, 23.431], [2.178, 1.681, 19.896], [3.83, 7.043, 23.432], [3.915, 4.04, 18.164], [9.076, 8.338, 23.809], [8.851, 6.945, 19.347], [2.076, 5.901, 23.855], [2.064, 3.088, 23.798], [5.576, 9.703, 22.328], [0.246, 7.915, 19.618], [9.072, 0.643, 23.857], [3.825, 0.318, 22.038], [5.58, 8.339, 23.807], [9.209, 0.202, 18.455], [5.627, 0.175, 18.292], [5.575, 4.452, 22.34], [5.864, 6.612, 16.798], [3.921, 2.751, 19.746], [2.208, 9.474, 20.163], [5.474, 5.423, 18.374], [5.567, 0.643, 23.855], [0.51, 6.7, 17.977], [2.063, 4.193, 20.118], [7.319, 1.789, 23.439], [5.709, 1.692, 19.708], [9.071, 9.702, 22.33], [5.541, 9.512, 20.07], [9.078, 5.896, 23.861], [3.829, 3.039, 21.851], [3.787, 9.309, 18.101], [3.827, 5.565, 22.047], [4.48, 7.966, 16.614], [9.393, 10.425, 16.371], [3.131, 7.385, 15.381], [5.675, 6.957, 19.685], [9.063, 3.086, 23.815], [7.317, 3.036, 21.854], [2.074, 9.707, 22.324], [9.097, 9.406, 20.199], [0.322, 5.564, 22.046], [3.696, 8.04, 19.776], [1.817, 0.94, 16.317], [0.227, 2.905, 19.731], [0.315, 1.442, 18.301], [3.887, 1.398, 17.939], [7.444, 9.45, 18.242], [1.948, 5.376, 18.385], [3.653, 6.698, 18.114], [0.319, 8.289, 21.846], [7.328, 7.043, 23.439], [7.382, 3.026, 19.688], [7.329, 8.287, 21.849], [8.94, 7.372, 12.994], [2.566, 4.582, 13.258], [7.91, 2.423, 15.719], [9.116, 5.582, 17.588], [5.718, 9.593, 16.379], [8.55, 7.157, 16.198], [7.754, 9.018, 16.049], [6.427, 1.732, 14.272], [7.83, 9.576, 14.009], [8.898, 1.672, 19.825], [10.414, 9.487, 13.974], [6.634, 0.23, 12.684], [8.885, 5.996, 14.476], [0.233, 4.178, 18.19], [0.365, 0.551, 15.011], [2.017, 6.885, 19.986], [3.163, 2.746, 16.344], [0.394, 6.045, 14.891], [8.454, 4.422, 15.737], [2.162, 5.904, 14.676], [8.904, 9.772, 11.735], [2.315, 4.691, 16.274]]}, "structure_after_r2SCAN": {"cell_angstrom": [10.5, 10.5, 29.0], "elements": "O O O O O O Si Si Si O O O Si O Si Si Si Si O O O O O Si O O O Si O O Si O O O Si O O O Si O O Si O O O O O Si Si O Si O O O O O Si O O Si O Si O Si Si Si O O Si O O O O Hf Hf O Hf Hf O O Hf O O O Hf O O O O O O O Hf O Hf O O O O O Hf Hf O O O Hf Hf Hf O Hf O Hf O O O Hf O Hf O O O O O Hf O O O O O Hf O O Hf O Hf O O O Hf O O Hf Hf O O O In In O O In O O O O In In O Ta O In O O Ta O O", "tags": "1100110000001101000110000111010110110110110000010000101110000101010101111222211212222121212221212122212221121111211212122121111222121111111122121111111111111111111111", "positions_angstrom": [[0.554, 5.313, 11.845], [3.019, 5.665, 10.638], [2.245, 6.961, 5.923], [9.739, 0.756, 5.136], [1.807, 2.208, 11.305], [7.907, 10.187, 9.282], [4.377, 3.445, 6.704], [8.325, 4.834, 6.485], [2.793, 5.748, 6.852], [3.972, 4.904, 6.072], [1.731, 2.239, 8.775], [9.006, 8.667, 5.464], [2.763, 1.243, 12.194], [7.25, 5.139, 17.911], [6.05, 4.673, 8.713], [9.319, 10.322, 10.131], [5.438, 9.182, 6.541], [8.047, 7.608, 6.261], [8.058, 1.578, 6.907], [5.075, 9.309, 12.715], [4.036, 8.052, 10.39], [2.16, 9.079, 7.674], [0.265, 2.458, 6.713], [9.608, 6.411, 8.496], [4.755, 3.789, 8.265], [6.902, 3.914, 9.856], [2.069, 7.266, 12.626], [9.081, 9.105, 13.048], [3.973, 8.956, 5.866], [8.566, 4.258, 11.818], [6.451, 1.424, 6.785], [7.342, 1.824, 11.425], [4.616, 3.61, 14.79], [10.213, 9.863, 7.344], [9.827, 4.823, 10.948], [10.481, 3.709, 9.992], [1.187, 9.284, 5.266], [5.481, 6.021, 9.439], [5.257, 2.893, 13.526], [9.506, 5.06, 7.598], [9.328, 6.056, 10.026], [2.104, 5.788, 11.974], [5.422, 9.258, 8.184], [1.712, 4.614, 7.323], [3.032, 2.526, 6.591], [6.487, 8.022, 6.134], [5.645, 2.652, 6.073], [3.968, 6.586, 9.665], [9.346, 2.083, 6.047], [3.34, 6.514, 8.164], [2.411, 8.58, 6.138], [6.914, 4.845, 7.332], [1.852, 0.928, 13.486], [8.411, 7.38, 7.87], [0.098, 9.368, 9.745], [10.024, 1.269, 10.091], [0.764, 2.307, 10.07], [0.404, 7.352, 8.267], [8.251, 6.157, 5.548], [1.647, 2.975, 7.346], [6.047, 0.08, 5.981], [4.355, 9.372, 11.282], [5.942, 1.275, 8.318], [7.192, 3.416, 11.378], [10.173, 9.781, 5.723], [6.282, 10.36, 9.071], [8.738, 3.546, 5.563], [5.559, 10.258, 10.508], [0.667, 8.96, 8.288], [6.004, 3.87, 12.439], [3.084, 10.398, 11.336], [4.196, 1.915, 12.684], [0.35, 10.075, 17.903], [2.063, 5.136, 21.979], [9.06, 5.13, 21.985], [0.311, 0.994, 21.687], [0.317, 7.719, 23.08], [7.362, 8.741, 19.491], [5.525, 4.874, 19.855], [7.314, 6.245, 21.7], [1.984, 0.926, 18.118], [7.314, 0.996, 21.694], [5.566, 6.575, 23.511], [0.296, 3.716, 21.496], [3.813, 2.466, 23.08], [9.048, 4.799, 19.886], [2.061, 1.326, 23.497], [7.294, 2.12, 17.449], [5.56, 3.764, 23.464], [9.898, 2.228, 14.188], [2.072, 9.019, 23.443], [3.83, 8.968, 21.492], [0.308, 2.467, 23.079], [2.141, 2.337, 19.546], [3.821, 7.721, 23.079], [3.926, 4.684, 17.835], [9.067, 9.016, 23.457], [8.899, 7.584, 19.119], [2.067, 6.579, 23.503], [2.055, 3.766, 23.446], [5.567, 10.381, 21.975], [0.284, 8.612, 19.283], [9.063, 1.321, 23.505], [3.816, 0.996, 21.685], [5.571, 9.017, 23.455], [9.134, 0.865, 18.169], [5.608, 0.83, 17.976], [5.566, 5.13, 21.988], [5.74, 7.238, 16.334], [3.9, 3.411, 19.417], [2.13, 10.107, 19.8], [5.465, 6.068, 17.961], [5.558, 1.321, 23.503], [0.517, 7.337, 17.706], [2.075, 4.848, 19.798], [7.31, 2.467, 23.087], [5.646, 2.335, 19.438], [9.062, 10.38, 21.978], [5.524, 10.157, 19.732], [9.07, 6.574, 23.509], [3.821, 3.717, 21.498], [3.725, 9.95, 17.767], [3.818, 6.243, 21.695], [4.378, 8.633, 16.235], [9.124, 11.135, 16.017], [2.885, 8.154, 15.104], [5.689, 7.608, 19.276], [9.054, 3.764, 23.463], [7.309, 3.714, 21.502], [2.065, 10.385, 21.972], [9.093, 10.079, 19.857], [0.313, 6.242, 21.694], [3.709, 8.7, 19.425], [1.762, 1.499, 16.022], [0.214, 3.53, 19.401], [0.25, 2.067, 17.978], [3.85, 2.036, 17.618], [7.433, 9.997, 17.913], [1.976, 6.043, 18.111], [3.648, 7.357, 17.78], [0.311, 8.967, 21.494], [7.319, 7.721, 23.086], [7.334, 3.644, 19.338], [7.32, 8.965, 21.497], [8.926, 7.534, 12.824], [2.617, 5.023, 13.331], [8.076, 2.597, 15.416], [9.157, 6.121, 17.451], [5.675, 10.202, 16.099], [8.481, 7.512, 16.009], [7.664, 9.38, 15.862], [6.464, 1.911, 14.126], [7.747, 9.683, 13.83], [8.887, 2.326, 19.55], [10.32, 9.692, 13.938], [6.514, 0.343, 12.603], [8.799, 6.221, 14.334], [0.304, 4.786, 17.854], [0.416, 0.871, 14.718], [2.044, 7.547, 19.68], [3.081, 3.374, 16.032], [0.29, 6.563, 14.783], [8.512, 4.6, 15.481], [2.039, 6.568, 14.479], [8.91, 9.905, 11.64], [2.357, 5.345, 16.024]]}, "run_times": ["melt and quench of 2 cells with the learned potential PET-MAD, 64 runs (166 atoms): 2,047 to 6,101 s each on 4 vCPUs (AMD EPYC, Intel Xeon).", "r²SCAN relaxation, 128 runs (166 atoms): 127 to 1,337 s each on 16 vCPUs (AMD EPYC, Intel Xeon).", "HSE06 single point, 4 runs (166 atoms): 655 to 1,292 s each on 16 vCPUs (AMD EPYC, Intel Xeon)."]}